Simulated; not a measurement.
{"fragment": "cyclo[C(CH2CH3)CH2CH2CH2CH2]", "formula": "C7H13", "face": "Ni₂Al₃(10-11)", "about": "Part of a network of reactions for the thermal atomic layer deposition of Ni2Al3 on itself. The slab was cut from the crystal at rev-vdW-DF2's lattice (a = 4.023, c = 4.895 Å), and is 8.5 Å thick, with its lowest 56% of atoms held and Al outermost. In rev-vdW-DF2 it had the lowest surface energy of 27 endings of 9 low-index faces that aren't polar, each in its smallest cell, at chemical potentials midway between those of the film's equilibria with its two neighbouring solids. In rev-vdW-DF2's tests of this slab with Cl, CO and an adatom, a finer k-mesh than the energies' moved an energy of adsorption by up to 0.01 eV (0.9%), a wider cell (where the site was the same) by 0.01 eV (0.9%), and more held layers by 0.04 eV (2.9%), where the percentages are of those energies' mean size.", "method": "Plane-wave PAW DFT. rev-vdW-DF2 made the structures and vibrations, from starts that learned potentials proposed, and r²SCAN+rVV10, optB88-vdW and RPBE are single points on those structures. optB88-vdW is close kin to rev-vdW-DF2, so their agreement shows little, and RPBE has no dispersion, so it binds large fragments too weakly. A star marks what is adsorbed. Each fragment is alone in its cell on a clean face, where a film that grows is crowded and rough. Energies are electronic, with no zero-point energy unless they say so. The slab is Al60Ni30, with its lowest 50 atoms held, in a cell of 1.21 nm² by 27.5 Å, with a dipole correction. Its k-mesh is 2×2 shifted for structures and 3×3 for energies, which are extrapolated from a Gaussian smearing of 0.2 eV. Each energy had a search for lower electronic states. rev-vdW-DF2's also tested for a magnet, and the other methods have spin only where it found one. Free molecules and solids were relaxed in rev-vdW-DF2 too, in cells and meshes of their own, and each method has one cutoff for them and the slab. Atoms count as bonded within 1.22 times the sum of their covalent radii plus 0.1 Å, and hollows of different stacking aren't told apart. Wavenumbers are with the slab held still, so by the reduced mass the stretch of a bond to one of its atoms is too low, by up to about half where that atom is much the lighter.", "search": "The learned potential PET-MAD relaxed 112 starts, which were made by docking it at random sites. It then tried 96 changes to the lowest. Another learned potential relaxed 144 more starts. DFT relaxed 5 of the proposed structures.", "known_errors": ["Against 9 binding energies of H, O and small molecules on Ru, Rh and Ir, derived from measurements, the mean absolute error was 0.33 eV (29% of the mean size) in rev-vdW-DF2, 0.49 (43%) in r²SCAN+rVV10, 0.33 (29%) in optB88-vdW and 0.29 (25%) in RPBE. In rev-vdW-DF2, all of them were too strong. RPBE's error is mostly that of NH₃ and two alkanes, which it binds too weakly or not at all. In rev-vdW-DF2, 7 differences between them of over 0.2 eV (0.61 on average) were 25% off, and 100% had the right sign. So rev-vdW-DF2 missed our pass mark (0.2 eV and 25%, with differences under 50% off and 85% right in sign). Trends between faces are barely tested. No measured case had a halogen, a precursor or a large ligand, or was on Mo or a compound.", "A random 75 early fragments were searched again, about three times as hard and from another seed. In rev-vdW-DF2 that found a state over 0.1 eV lower (3% of a mean formation energy) in 6 of them, by at most 0.8 eV. The larger ones among them had had about 50 to 65 starts on PET-MAD, where later ones have 112."], "first_starts_that_became_something_else_on_PET-MAD": {"cyclo[C(CH2CH3)CH2CH2CH2CH]* + H*": 6}, "formation_energy_eV": {"reaction": "7 CH4(g) → cyclo[C(CH2CH3)CH2CH2CH2CH2]* + 7.5 H2(g)", "rev-vdW-DF2": 4.24, "r²SCAN+rVV10": 4.91, "optB88-vdW": 4.16, "RPBE": 6.29, "range": "2.13 eV, 43% of their mean size (0.75 eV without RPBE)", "signs": "agree"}, "in_rev-vdW-DF2": {"bonded": "C to 1 Al", "bonds_to_the_slab_Å": {"C8–Al(s)": [2.08]}, "own_bonds_Å": {"C1–C5": 1.53, "C5–C8": 1.54, "C8–C9": 1.55, "C9–C12": 1.54, "C12–C15": 1.53, "C8–C18": 1.56, "C15–C18": 1.53}, "bader_charge_e": -0.81, "bader_charges_e": {"C1": 0.02, "C5": 0.04, "C8": -0.55, "C9": 0.01, "C12": 0.04, "C15": 0.04, "C18": 0.02}, "work_function_eV": {"clean": 3.87, "with_it": 3.64}, "largest_move_of_a_slab_atom_Å": 0.38, "poses_and_their_eV_above_it_on_the_structures_mesh": [["C to 1 Al", 0.0], ["C to 1 Al", 0.03], ["C to 1 Al", 0.07]], "structure_Å": "C1 0.00 0.00 4.17; H2 -1.04 -0.27 4.42; H3 0.62 -0.90 4.31; H4 0.33 0.75 4.90; C5 0.13 0.52 2.73; H6 1.19 0.69 2.51; H7 -0.19 -0.34 2.08; C8 -0.68 1.77 2.36; C9 -2.18 1.64 2.76; H10 -2.86 1.97 1.93; H11 -2.48 0.60 2.99; C12 -2.42 2.62 3.92; H13 -3.47 2.95 4.00; H14 -2.16 2.13 4.88; C15 -1.43 3.75 3.63; H16 -1.25 4.41 4.49; H17 -1.83 4.38 2.81; C18 -0.18 3.01 3.16; H19 0.40 2.68 4.04; H20 0.50 3.66 2.57; Al(s) -0.55 2.03 0.30"}, "run_times": ["a search for a fragment's poses with the learned potential PET-MAD (110 atoms): 1,193 s on 16 vCPUs (Intel Xeon).", "relaxations with a learned potential, and not DFT (110 atoms): 23 s on one shared H100.", "rev-vdW-DF2 relaxation of a slab, 6 runs (90 to 110 atoms): 31 to 739 s each on 16 vCPUs (AMD EPYC, Intel Xeon).", "rev-vdW-DF2 single point on a slab, with a search for lower electronic states, 3 runs (90 to 110 atoms): 22 to 587 s each on 16 vCPUs (AMD EPYC, Intel Xeon).", "r²SCAN+rVV10 single point on a slab, with a search for lower electronic states, 2 runs (90 to 110 atoms): 205 to 209 s each on 16 vCPUs (AMD EPYC, Intel Xeon).", "optB88-vdW single point on a slab, with a search for lower electronic states, 2 runs (90 to 110 atoms): 77 to 123 s each on 16 vCPUs (Intel Xeon).", "RPBE single point on a slab, with a search for lower electronic states, 2 runs (90 to 110 atoms): 40 to 205 s each on 16 vCPUs (AMD EPYC, Intel Xeon).", "rev-vdW-DF2 force constants of an adsorbate by finite differences in the DFT code, 4 runs (110 atoms): 370 to 1,527 s each on 16 vCPUs (AMD EPYC, Intel Xeon)."]}